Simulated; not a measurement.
{"formula": "HfP2O7", "space_group": "Pa-3", "property": "band gap under pressure", "method": {"name": "r²SCAN, from cells of slightly less and more volume with the shape and atoms relaxed, at 0 K", "program": "dft", "known_error": "In our tests of r²SCAN on nine mostly stiff crystals without moments, the gap's dE/d ln V was on average 1.0 eV from the measured one and its dE/dP 7 meV per GPa, though a soft crystal's error per GPa can be many times that."}, "notes": ["The slopes leave out spin–orbit coupling, which can change them.", "The remaining notes are on the crystal's structure and ground state.", "The gap in r²SCAN is typically 20 to 30% too narrow, by our tests."], "caution": "The crystal's structure or ground state is in some doubt; see the notes after the results.", "structure": {"cell": {"a": 8.427}, "sites": [["Hf", "4a", 0, 0, 0], ["P", "8c", 0.3922, 0.3922, 0.3922], ["O", "4b", 0.5, 0.5, 0.5], ["O", "24d", 0.0572, 0.7228, 0.4205]], "relaxed_in": "r²SCAN", "starting_structure": "a calculated one from the Materials Cloud three-dimensional crystals database, as copied in the data set Massive Atomic Diversity"}, "values": {"gap_slope_with_pressure_meV_per_GPa": 48.5, "gap_slope_with_log_volume_eV": -6.92, "least_direct_gap_slope_with_log_volume_eV": -6.79, "hydrostatic_bulk_modulus_GPa": 143}, "ground_state": {"method": "r²SCAN", "program": "dft", "energy_above_hull_meV_per_atom": 18, "band_gap_eV": 6.02, "band_gap_with_spin_orbit_eV": 5.96, "magnetic_order": "none"}, "notes_on_the_results": {"notes": ["With 2% less and more volume (steps of 0.02 in ln V), and the shape and atoms relaxed, the pressure changes by +2.90 and −2.81 GPa, which is a bulk modulus of 143 GPa.", "The r²SCAN gap changes by +135 meV when squeezed and by −142 meV when stretched, so dE/d ln V is −6.92 eV and dE/dP is 48.5 meV per GPa.", "The least direct gap changes by +132 meV when squeezed and by −139 meV when stretched, so its dE/d ln V is −6.79 eV and its dE/dP is 47.6 meV per GPa.", "The remaining notes are on the crystal's structure and ground state.", "The crystal lies 18 meV per atom above another structure of this formula, one from the Materials Project in space group P2_1/c."]}, "run_times": {"this_property": ["r²SCAN relaxation in a fixed cell, 3 runs (40 atoms, 5×5×5 k-mesh): from 20 s (4 steps) to 28 s (5 steps) on 16 vCPUs (AMD EPYC), summing to 74 s.", "r²SCAN single point with band energies, 3 runs (40 atoms, 3×3×3 k-mesh, bands at 8 k-points): 8 to 9 s each on 16 vCPUs (AMD EPYC), summing to 25 s.", "Together these used 26 vCPU-minutes."]}}